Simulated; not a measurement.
{"formula": "Au2AgIn", "space_group": "Fm-3m", "property": "orbital make-up of the electronic states", "method": {"name": "r²SCAN, with Löwdin's projections of the states", "program": "our DFT code", "known_error": "In our tests on 61 crystals, our DFT code and VASP agreed within 0.05 eV on a centre and 1 point on a share nine times in ten, but another choice of orbitals often changes a share by 10 to 60% of itself, and typically moves a centre by 0.1 eV, or by 0.3 for an early metal's d and 0.7 for a metal's p."}, "notes": ["Our DFT code projects the states on free atoms' orbitals, made orthogonal by Löwdin's method, and our own script averages over energy, so counts and shares are approximate.", "A shell's centre is the mean energy of the middle 80% of its filled states, over all its element's atoms, and its marks are the means around their 10% and 90% points. Its count includes its share of the bonds, so a formally empty shell has one too.", "Energies are from the Fermi level, and states are counted down to −12 eV, or −17 for In 5s and In 5p. A shell may have gaps between its marks, so its centre is a mean and needn't be a level. Weight in a distant band can pull a mark far out, and the centre too.", "Densities of states are of both spins, and are converged to about 5%, except beside narrow peaks and in dips. Those at the Fermi level are averaged over about 0.1 eV, so beside a steep edge they take in its tail.", "The rest of the states lies in shells that aren't named, such as most elements' outer s, or in no orbital, as between the atoms. Most metals' empty p shells aren't projected on, so their neighbours' counts and shares take in part of that weight.", "These states are calculated without spin–orbit coupling, which would split Au 5d and In 5p."], "values": {"filled_shells": {"Au 5d": {"electrons_per_atom": 9.7, "centre_eV": -4.77, "lower_mark_eV": -6.2, "upper_mark_eV": -3.3}, "Ag 4d": {"electrons_per_atom": 9.8, "centre_eV": -4.81, "lower_mark_eV": -6.2, "upper_mark_eV": -3.4}, "In 5s": {"electrons_per_atom": 1.4, "centre_eV": -6.24, "lower_mark_eV": -8.9, "upper_mark_eV": -1.1}, "In 5p": {"electrons_per_atom": 2.5, "centre_eV": -3.88, "lower_mark_eV": -7.1, "upper_mark_eV": -0.6}}, "states_at_the_fermi_level_per_eV_per_atom": 0.26, "mean_states_per_eV_per_atom_in_ranges_from_the_fermi_level": {"−1.5 to 0 eV": 0.29, "−0.3 to 0 eV": 0.27, "0 to 0.3 eV": 0.26, "0 to 1.5 eV": 0.26}, "shares_at_the_fermi_level_percent": {"In 5p": 37, "Au 5d": 14, "In 5s": 13, "Ag 4d": 5, "the rest": 31}, "states_at_the_fermi_level_per_eV_per_atom_of_its_element": {"Au 5d": 0.073, "Ag 4d": 0.053, "In 5s": 0.13, "In 5p": 0.39}}, "structure": {"cell": {"a": 6.659}, "sites": [["Au", "8c", 0.25, 0.25, 0.25], ["Ag", "4a", 0, 0, 0], ["In", "4b", 0.5, 0.5, 0.5]], "relaxed_in": "r²SCAN", "starting_structure": "a calculated one from the Alexandria database"}, "ground_state": {"method": "r²SCAN", "program": "our DFT code", "energy_above_hull_meV_per_atom": 36, "magnetic_order": "none"}, "notes_on_the_results": {"notes": ["Within 1.5 eV of the Fermi level the density of states, per eV and atom and averaged over about 0.1 eV, is highest (0.31) at −1.40 eV. Within 1.5 eV of the Fermi level it is lowest (0.24) at +0.65 eV.", "The remaining notes are on the crystal's structure and ground state.", "Another structure of this formula, one from Alexandria in space group Pmmn, lies 12 meV per atom below the crystal."]}, "run_times": {"this_property": ["Our DFT code, r²SCAN single point with density of states (4 atoms, 9×9×9 k-mesh, 17×17×17 k-mesh for the density of states): 17 s on 4 vCPUs (Intel Xeon)."]}}